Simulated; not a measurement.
{"formula": "CaBi3O(PO4)3", "space_group": "P2_1/m", "property": "electric field gradients and quadrupole couplings", "method": {"name": "r²SCAN", "program": "dft", "known_error": "In our tests on 74 crystals, 83 quadrupole couplings of various elements lay typically 10% from the measured ones, and within 25% four times in five, though small ones can be far off."}, "notes": ["The gradients are for atoms at rest. Vzz is the tensor's principal value of largest size. A coupling is the size of eQVzz/h, for the isotope's tabulated quadrupole moment Q (Stone, IAEA, INDC(NDS)-0833, 2021, and for Bi arXiv:2503.19488). A site's number counts its element's sites in the structure's order. The gradients are calculated with harder PAW data than usual, which can change the gradients at elements other than Bi by about a tenth.", "Spin–orbit coupling is left out, which can move the gradients at and beside Bi. In our tests it moved some heavy elements' by next to nothing, and Bi's in Bi₂Se₃ by over half.", "The remaining notes are on the crystal's structure and ground state.", "With spin–orbit coupling a gap in r²SCAN is usually too narrow, so it needn't be nearer the real one than the gap without."], "caution": "Some of these results are doubtful; see the notes after them.", "values": {"sites": {"Ca": {"Vzz_1e21_V_per_m2": -2.74, "asymmetry": 0.87, "isotope": "43Ca", "quadrupole_coupling_size_MHz": 2.71, "highest_NQR_line_MHz": 0.533}, "Bi1": {"Vzz_1e21_V_per_m2": -44.6, "asymmetry": 0.95, "Vzz_axis": "towards a neighbouring O", "isotope": "209Bi", "quadrupole_coupling_size_MHz": 455, "highest_NQR_line_MHz": 70.0}, "Bi2": {"Vzz_1e21_V_per_m2": -46.7, "asymmetry": 0.84, "Vzz_axis": "at 26° to its shortest bond (to O)", "isotope": "209Bi", "quadrupole_coupling_size_MHz": 476, "highest_NQR_line_MHz": 74.7}, "Bi3": {"Vzz_1e21_V_per_m2": 11.9, "asymmetry": 0.69, "Vzz_axis": "towards a neighbouring O", "isotope": "209Bi", "quadrupole_coupling_size_MHz": 121, "highest_NQR_line_MHz": 19.4}, "P1": {"Vzz_1e21_V_per_m2": 1.07, "asymmetry": 0.53}, "P2": {"Vzz_1e21_V_per_m2": -3.38, "asymmetry": 0.94}, "P3": {"Vzz_1e21_V_per_m2": 1.54, "asymmetry": 0.32}, "O1": {"Vzz_1e21_V_per_m2": 9.32, "asymmetry": 0.18, "isotope": "17O", "quadrupole_coupling_size_MHz": 5.77, "highest_NQR_line_MHz": 1.72}, "O2": {"Vzz_1e21_V_per_m2": -4.93, "asymmetry": 0.7, "isotope": "17O", "quadrupole_coupling_size_MHz": 3.05, "highest_NQR_line_MHz": 0.849}, "O3": {"Vzz_1e21_V_per_m2": 9.95, "asymmetry": 0.26, "isotope": "17O", "quadrupole_coupling_size_MHz": 6.16, "highest_NQR_line_MHz": 1.82}, "O4": {"Vzz_1e21_V_per_m2": 8.55, "asymmetry": 0.26, "isotope": "17O", "quadrupole_coupling_size_MHz": 5.29, "highest_NQR_line_MHz": 1.57}, "O5": {"Vzz_1e21_V_per_m2": 9.84, "asymmetry": 0.94, "isotope": "17O", "quadrupole_coupling_size_MHz": 6.09, "highest_NQR_line_MHz": 1.63}, "O6": {"Vzz_1e21_V_per_m2": 10.3, "asymmetry": 0.05, "isotope": "17O", "quadrupole_coupling_size_MHz": 6.39, "highest_NQR_line_MHz": 1.92}, "O7": {"Vzz_1e21_V_per_m2": 7.89, "asymmetry": 0.14, "isotope": "17O", "quadrupole_coupling_size_MHz": 4.88, "highest_NQR_line_MHz": 1.46}, "O8": {"Vzz_1e21_V_per_m2": 7.96, "asymmetry": 0.6, "isotope": "17O", "quadrupole_coupling_size_MHz": 4.93, "highest_NQR_line_MHz": 1.39}, "O9": {"Vzz_1e21_V_per_m2": 8.09, "asymmetry": 0.68, "isotope": "17O", "quadrupole_coupling_size_MHz": 5.01, "highest_NQR_line_MHz": 1.4}, "O10": {"Vzz_1e21_V_per_m2": 8.04, "asymmetry": 0.64, "isotope": "17O", "quadrupole_coupling_size_MHz": 4.98, "highest_NQR_line_MHz": 1.4}}}, "structure": {"cell": {"a": 7.223, "b": 7.052, "c": 11.511, "beta": 97.97}, "sites": [["Ca", "2e", 0.3587, 0.25, 0.8181], ["Bi", "2a", 0, 0, 0], ["Bi", "2e", 0.2756, 0.25, 0.2556], ["Bi", "2e", 0.7583, 0.25, 0.4382], ["P", "2e", 0.2659, 0.25, 0.5387], ["P", "2e", 0.6564, 0.25, 0.1136], ["P", "2e", 0.777, 0.25, 0.753], ["O", "2e", 0.0882, 0.25, 0.4463], ["O", "2e", 0.1677, 0.25, 0.0772], ["O", "2e", 0.4367, 0.25, 0.4693], ["O", "2e", 0.524, 0.25, 0.0015], ["O", "2e", 0.5631, 0.25, 0.2295], ["O", "2e", 0.8415, 0.25, 0.6316], ["O", "2e", 0.9554, 0.25, 0.8482], ["O", "4f", 0.2209, 0.5681, 0.8732], ["O", "4f", 0.2722, 0.0751, 0.6192], ["O", "4f", 0.3415, 0.5752, 0.2273]], "relaxed_in": "r²SCAN", "starting_structure": "a calculated one from the Materials Project"}, "ground_state": {"method": "r²SCAN", "program": "dft", "energy_above_hull_meV_per_atom": 95, "magnetic_order": "none"}, "notes_on_the_results": {"notes": ["By Löwdin's projections, Bi1's p orbital along the axis of Vzz holds 0.55 electrons, and the two across it 0.47 each on average; Bi2's p orbital along the axis of Vzz holds 0.58 electrons, and the two across it 0.48 each on average; Bi3's p orbital along the axis of Vzz holds 0.44 electrons, and the two across it 0.46 each on average. These counts move charge from anions to cations, so they compare only between sites with like neighbours, and to about 0.03 electron. In our tests an imbalance of under 0.2 electron followed the gradient poorly.", "Where the asymmetry is near 1, Vzz's sign and axis say little.", "The remaining notes are on the crystal's structure and ground state.", "The crystal's relaxation moved far from the starting structure.", "The ground state's band edges weren't searched for again with spin–orbit coupling, so its gap with that may be too wide.", "Without spin–orbit coupling, a wide gap in r²SCAN of an oxide of Bi is typically within about 10% of the measured edge of absorption."]}, "run_times": {"this_property": ["r²SCAN single point with electric field gradients (40 atoms, 80 k-points, 800 eV cutoff): 86 s on 16 vCPUs (Intel Xeon).", "r²SCAN single point (40 atoms, 80 k-points): 67 s on 16 vCPUs (Intel Xeon).", "Together these used 41 vCPU-minutes."]}}